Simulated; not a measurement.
{"formula": "CsTl2MoBr6", "space_group": "P2_1/c", "property": "relaxed structure and formation energy", "method": {"name": "r²SCAN+U+rVV10 (U = 2.7 eV on Mo)", "program": "our DFT code", "known_error": "On oxides and halides with a U in our tests, it missed measured formation enthalpies by 0.03 eV per atom and volumes by 2% on average. Its competing phases and elements may have used any of our builds. Put on one zero, their energies agreed within 0.13 meV per atom in nine of ten, but about one magnetic run in fifty ended in another state."}, "notes": ["The values with spin–orbit coupling rest on a further run, with no atom moved and the spins started along c. All the others leave it out. In our tests on six compounds, our DFT code and VASP differed by 0.01 eV per atom on average in the coupling's effect on the formation energy.", "The hull is built from a list of measured and predicted phases of these elements, in the same method. Most of those were relaxed by a learned potential and then loosely by DFT, which in a few left the potential's cell as it was.", "The energies of the metals with a U, and of O₂, F₂ and Cl₂, each have a shift that is fitted to measured formation enthalpies.", "A label such as Br1 counts that element's sites, in the structure's order.", "The formation energy is relative to bcc Cs, hcp Tl, Mo's fitted energy and solid Br₂.", "Our list of phases has no other structure of this formula, so none was compared.", "r²SCAN+U+rVV10 can choose the wrong magnetic order, or give one to a crystal that really has none."], "caution": "Some of these results are doubtful; see the notes after them.", "structure": {"cell": {"a": 7.359, "b": 8.931, "c": 12.223, "beta": 120.07}, "sites": [["Cs", "2a", 0, 0, 0], ["Tl", "4e", 0.2028, 0.0732, 0.7416], ["Mo", "2d", 0.5, 0, 0.5], ["Br", "4e", 0.1678, 0.1467, 0.4682], ["Br", "4e", 0.2615, 0.7348, 0.8865], ["Br", "4e", 0.4463, 0.1075, 0.2861]], "relaxed_in": "r²SCAN+U+rVV10 (U = 2.7 eV on Mo)", "before_relaxation": {"source": "a calculated one from the Alexandria database", "space_group": "P2_1/c", "cell": {"a": 7.648, "b": 8.968, "c": 13.35, "beta": 122.38}, "sites": [["Cs", "2a", 0, 0, 0], ["Tl", "4e", 0.2067, 0.0451, 0.7231], ["Mo", "2d", 0.5, 0, 0.5], ["Br", "4e", 0.1912, 0.1509, 0.4812], ["Br", "4e", 0.2468, 0.725, 0.8891], ["Br", "4e", 0.4213, 0.1101, 0.2978]]}}, "values": {"formation_energy_eV_per_atom": -1.144, "energy_above_hull_meV_per_atom": 41, "band_gap_eV": 2.64, "gap_is_direct": false, "least_direct_gap_eV": 2.72, "density_g_per_cm3": 5.34, "volume_Å3_per_atom": 34.76, "magnetic_order": "ferromagnetic", "kind_of_order_is_decided_in_this_method": false, "net_moment_μB_per_formula_unit": 3.0, "formation_energy_with_spin_orbit_eV_per_atom": -1.107, "band_gap_with_spin_orbit_eV": 2.55, "dimensions_of_bonding": 3, "is_polar": false, "nearest_neighbours_Å": {"Mo–Br": 2.62, "Tl–Br": 3.2, "Cs–Br": 3.48}, "neighbours": {"Cs": "6 Br (2 at 3.48, 2 at 3.52 and 2 at 3.73 Å)", "Tl": "7 Br (6 at 3.20 to 3.42 and 1 at 3.84 Å)", "Mo": "6 Br (4 at 2.62 and 2 at 2.64 Å) [MoBr₆ octahedron]", "Br1": "1 Mo at 2.62 Å, 3 Tl (1 at 3.29, 1 at 3.30 and 1 at 3.84 Å) and 1 Cs at 3.48 Å", "Br2": "1 Mo at 2.64 Å, 2 Tl at 3.29 and 3.42 Å and 1 Cs at 3.73 Å", "Br3": "1 Mo at 2.62 Å, 2 Tl at 3.20 and 3.27 Å and 1 Cs at 3.52 Å"}, "lowest_mixture_of_other_formulas": [{"formula": "Cs3Mo2Br9", "space_group": "P6_3/mmc", "share_of_atoms": 0.467, "formation_energy_eV_per_atom": -1.465, "structure_is_from": "the Materials Project"}, {"formula": "TlBr", "space_group": "Pm-3m", "share_of_atoms": 0.4, "formation_energy_eV_per_atom": -0.954, "structure_is_from": "the Materials Project"}, {"formula": "MoBr3", "space_group": "R-3", "share_of_atoms": 0.133, "formation_energy_eV_per_atom": -0.895, "structure_is_by_analogy": true}], "energy_above_that_mixture_meV_per_atom": 41}, "notes_on_the_results": {"notes": ["DFT reaches this structure both by itself and after a learned potential has taken the relaxation's first steps. No distortion of lower symmetry was looked for, except any that an order of spins or orbitals brings, so the crystal may be unstable against one.", "Through its 7 Br, Tl shares edges with 3 Tl and 3 Mo, and corners with 4 Tl and 1 Mo. Through its 6 Br, Mo shares edges with 6 Tl, and corners with 2 Tl. That count leaves out Cs.", "The magnetic order is undecided, since the lowest states are too close to rank with confidence. The spins lie 7.4 Å or more apart and hardly couple, so they would be paramagnetic at all but the lowest temperatures.", "The gap depends on the order: in r²SCAN+U+rVV10 and on the same k-points, another state, with opposed spins and no net moment, has a gap that is 0.26 eV wider.", "Occupations of the d shells' natural orbitals, out of 1 for each spin, with U = 2.7 eV on Mo: Mo, majority 0.99 × 3, 0.39, 0.38 and minority 0.30, 0.29, 0.09 × 3.", "The band gap is indirect, from Γ to a point near k = (0.17, 0.04, −0.58). Both edges of the gap belong to the majority spin. The least direct gap within one spin lies at Γ. Here k is in the reciprocal axes of the conventional cell.", "The gap in r²SCAN+U+rVV10 may be too narrow, but a U on Mo or W can also open a gap in a crystal that is really a metal."]}, "run_times": {"relaxation_and_ground_state": ["The learned potential PET-MAD, first guess at the structure, which DFT may not use (20 atoms): 18 s on 4 vCPUs (AMD EPYC).", "Our DFT code, r²SCAN+U+rVV10 single point, 23 runs (spin-polarised): from 11 s (20 atoms, 12 k-points, light settings) to 6.2 min (80 atoms, 32 k-points) on 16 vCPUs (Intel Xeon), summing to 16 min.", "Our DFT code, r²SCAN+U+rVV10 single point (20 atoms, 12 k-points, light settings): 43 s on 4 vCPUs (Intel Xeon).", "Our DFT code, r²SCAN+U+rVV10 relaxation, 3 runs (20 atoms, spin-polarised): from 10 s (12 k-points, 2 steps) to 53 s (18 k-points, 8 steps) on 16 vCPUs (Intel Xeon), summing to 96 s.", "Our DFT code, r²SCAN+U+rVV10 single point with band energies, 3 runs (20 atoms, spin-polarised): from 17 s (12 k-points, bands at 14 k-points) to 1.9 min (128 k-points, bands at 45 k-points) on 16 vCPUs (Intel Xeon), summing to 3.5 min.", "Our DFT code, r²SCAN+U+rVV10+SOC single point with band energies (20 atoms, 12 k-points, bands at 14 k-points): 62 s on 16 vCPUs (Intel Xeon).", "Together these used 5.9 vCPU-hours."]}}